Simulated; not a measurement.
{"formula": "Hf6MoPd", "space_group": "I4/mmm", "property": "Bader charges", "method": {"name": "r²SCAN, with Bader's analysis of the density", "program": "our DFT code", "known_error": "In our tests on over 100 crystals, our DFT code's and VASP's mean charges of an element differed by 0.01 e in the median, and by about 0.3 e at most, in perchlorates, where our DFT code's match a calculation with all the electrons."}, "notes": ["Sites are numbered by element in the order of the structure's list, and are given only where an element's atoms differ by 0.05 e or more.", "A Bader charge is not an oxidation state: in a salt it's usually smaller, and in an alloy it also counts how the atoms share the space.", "Our own script averages the atoms' charges, and gives any maximum of the density on a bond between two like atoms of a non-metal or metalloid to those atoms.", "Electrons between the atoms, as in an electride, count as an atom's unless the density has a maximum there.", "The values leave out spin–orbit coupling."], "values": {"mean_charges_e": {"Hf": 0.48, "Mo": -1.26, "Pd": -1.62}, "charges_of_unlike_sites_e": {"Hf1": -0.06, "Hf2": 0.75}, "mean_basin_volumes_Å3": {"Hf": 19.4, "Mo": 22.4, "Pd": 22.2}}, "structure": {"cell": {"a": 4.651, "c": 14.865}, "sites": [["Hf", "4e", 0, 0, 0.2446], ["Hf", "8g", 0, 0.5, 0.1104], ["Mo", "2a", 0, 0, 0], ["Pd", "2b", 0, 0, 0.5]], "relaxed_in": "r²SCAN", "starting_structure": "a calculated one from the Alexandria database"}, "ground_state": {"method": "r²SCAN", "program": "our DFT code", "energy_above_hull_meV_per_atom": 80, "magnetic_order": "none"}, "run_times": {"this_property": ["Our DFT code, r²SCAN single point with Bader charges (8 atoms, 576 k-points): 81 s on 4 vCPUs (Intel Xeon)."]}}